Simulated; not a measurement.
{"formula": "K6H2ICl3", "space_group": "C2/m", "property": "effective masses", "method": {"name": "r²SCAN+rVV10 without spin–orbit coupling or phonons, as the bare bands' conductivity masses, averaged over each edge's carriers at 300 K", "program": "The DFT code and BoltzTraP2 26.3.1", "known_error": "We have no test on bands as narrow as its holes', whose masses depend strongly on the functional, and whose real carriers often hop as small polarons, while in our tests the electrons' masses of 12 semiconductors were 8% off HSE06's."}, "notes": ["A carrier's mass is the harmonic mean over directions.", "The distance to the next band is the least at one k-point, among the states within 0.1 eV of the edge.", "Values are capped at 50 mₑ. A heavier mass is only rough, and the interpolation's noise can make it far too light.", "Coordinates of k are in the reciprocal axes of the conventional cell.", "The remaining notes are on the crystal's structure and ground state.", "The gap in r²SCAN+rVV10 is typically 20 to 30% too narrow, by our tests."], "values": {"electron_mass_mₑ": 0.87, "electron_masses_by_direction_mₑ": {"along b": 0.71, "at 7° from the normal to the ab plane": 0.73, "at 7° from a": 1.5}, "electron_density_of_states_mass_mₑ": 0.9, "effective_density_of_conduction_states_at_300_K_per_cm3": 2.1e+19, "conduction_bottom_at": "zone-boundary point k = (1, 0, −0.5)", "distance_to_the_next_conduction_band_eV": 0.49, "hole_mass_mₑ": 10, "hole_masses_by_direction_mₑ": {"along b": 3.8, "at 22° from [101]": 36, "at 19° from [10−1]": "over 50"}, "hole_density_of_states_mass_mₑ": 16, "effective_density_of_valence_states_at_300_K_per_cm3": 1.6e+21, "valence_top_at": "near k = (0.71, 0.4, 0.23)", "distance_to_the_next_valence_band_eV": 0.01}, "structure": {"cell": {"a": 19.237, "b": 4.437, "c": 8.91, "beta": 103.45}, "sites": [["K", "4i", 0.172, 0, 0.5743], ["K", "4i", 0.1763, 0, 0.0994], ["K", "4i", 0.4915, 0, 0.7216], ["H", "4i", 0.3274, 0, 0.6551], ["I", "2a", 0, 0, 0], ["Cl", "2c", 0, 0, 0.5], ["Cl", "4i", 0.3375, 0, 0.1726]], "relaxed_in": "r²SCAN+rVV10", "starting_structure": "a calculated one from the Alexandria database"}, "ground_state": {"method": "r²SCAN+rVV10", "program": "dft", "energy_above_hull_meV_per_atom": 50, "magnetic_order": "none"}, "notes_on_the_results": {"notes": ["The valence band comes within 0.02 eV of its top at a point near k = (1, 0.4, 0) too.", "Holes, whose edge lies at a point near k = (0.71, 0.4, 0.23): 3.83 mₑ along b, 35.6 at 22° from [101] and 380 at 19° from [10−1], with a harmonic mean of 10.3. Their band comes within 0.02 eV of that edge at a point near k = (1, 0.4, 0). Their density-of-states mass, with all bands and valleys, is 15.7 mₑ. At the edge's own wavevector, the next band lies 0.14 eV lower. Among the states within 0.1 eV of the edge, that vertical distance falls to about 0.01 eV."]}, "run_times": {"this_property": ["r²SCAN+rVV10 single point with band energies, 5 runs (12 atoms, 24 k-points): from 8 s (bands at 50 k-points) to 29 s (bands at 320 k-points) on 16 vCPUs (Intel Xeon), summing to 89 s.", "r²SCAN+rVV10 single point with band energies (12 atoms, 24 k-points, bands at 1 k-point): 8 s on 4 vCPUs (Intel Xeon).", "BoltzTraP2, band interpolation and Boltzmann transport (12 atoms, 4 bands, 573 irreducible k-points): 5 s on 4 vCPUs (Intel Xeon).", "Together these used 25 vCPU-minutes."]}}